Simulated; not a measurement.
{"formula": "V3Au", "space_group": "Pm-3n", "property": "relaxed structure and formation energy", "method": {"name": "r²SCAN", "program": "our DFT code", "known_error": "On magnetic metals in our tests, it missed measured formation enthalpies by 0.08 eV per atom and volumes by 2% on average."}, "notes": ["A learned potential took the relaxation's first steps, and DFT finished it. No distortion of lower symmetry was looked for, except any that an order of spins or orbitals brings, so the crystal may be unstable against one.", "The values with spin–orbit coupling rest on a further run, with no atom moved and the spins started along c. All the others leave it out. In our tests on six compounds, our DFT code and VASP differed by 0.01 eV per atom on average in the coupling's effect on the formation energy.", "The hull is built from a list of measured and predicted phases of these elements, in the same method. Most of those were relaxed by a learned potential and then loosely by DFT, which in a few left the potential's cell as it was.", "In our tests the cohesive energies of 22 transition metals missed by 0.4 eV per atom on average, and a compound carries its elements' errors in proportion.", "The states at the Fermi level are averaged over about 0.1 eV.", "The formation energy is relative to bcc V and fcc Au.", "r²SCAN can give a metal moments that are too large, or that the real one lacks, and can choose the wrong order."], "caution": "Some of these results are doubtful; see the notes after them.", "values": {"formation_energy_eV_per_atom": -0.121, "energy_above_hull_meV_per_atom": 0, "cohesive_energy_eV_per_atom": 4.48, "band_gap_eV": 0.0, "states_at_fermi_level_per_eV_per_atom": 1.23, "unenhanced_sommerfeld_coefficient_mJ_per_K2_per_mol_of_atoms": 2.9, "density_g_per_cm3": 9.97, "volume_Å3_per_atom": 14.56, "magnetic_order": "antiferromagnetic", "kind_of_order_is_decided_in_this_method": true, "net_moment_μB_per_formula_unit": 0.0, "formation_energy_with_spin_orbit_eV_per_atom": -0.158, "band_gap_with_spin_orbit_eV": 0.0, "states_at_fermi_level_with_spin_orbit_per_eV_per_atom": 1.2, "dimensions_of_bonding": 3, "is_polar": false, "nearest_neighbours_Å": {"V–V": 2.44, "V–Au": 2.73}, "neighbours": {"V": "10 V (2 at 2.44 and 8 at 2.99 Å) and 4 Au at 2.73 Å", "Au": "12 V at 2.73 Å [icosahedron]"}, "lowest_mixture_of_other_formulas": [{"formula": "V7Au", "space_group": "Pm-3", "share_of_atoms": 0.769, "formation_energy_eV_per_atom": -0.071, "structure_is_by_analogy": true}, {"formula": "VAu2", "space_group": "Immm", "share_of_atoms": 0.231, "formation_energy_eV_per_atom": -0.168, "structure_is_from": "the Materials Project"}], "energy_above_that_mixture_meV_per_atom": -27}, "measured": ["Measured: band gap 0 eV (A15, a metal, no gap).", "Measured on V3Au (Pm-3m): volume 15.57 Å³/atom (diffraction)."], "structure": {"cell": {"a": 4.884}, "sites": [["V", "6c", 0.25, 0, 0.5], ["Au", "2a", 0, 0, 0]], "relaxed_in": "r²SCAN", "before_relaxation": {"source": "a calculated one from the Materials Project", "space_group": "Pm-3n", "cell": {"a": 4.853}, "sites": [["V", "6c", 0.25, 0, 0.5], ["Au", "2a", 0, 0, 0]]}}, "notes_on_the_results": {"notes": ["Learned potentials relaxed some other structures of this formula and put them higher, and DFT didn't calculate them. The nearest are in space groups Cmmm and Pm-3m, and are estimated to lie about 90 and 95 meV per atom higher.", "The relaxed crystal is itself among the listed phases, one from the Materials Project, and the Materials Project or the COD lists a sample in its space group.", "In its magnetic order, a distortion strains the crystal by up to 0.6%, which is averaged out in the structure that is given."]}, "run_times": {"relaxation_and_ground_state": ["Our DFT code, r²SCAN single point, 14 runs (8 atoms): from 3 s (500 k-points, light settings) to 3.4 min (500 k-points, spin-polarised, light settings) on 4 vCPUs (AMD EPYC), summing to 8.8 min.", "Our DFT code, r²SCAN single point, 5 runs (16 atoms, spin-polarised, light settings): from 23 s (6×6×6 k-mesh) to 2.3 min (250 k-points) on 16 vCPUs, summing to 4.8 min.", "Our DFT code, r²SCAN relaxation, 3 runs (8 atoms, 500 k-points, spin-polarised): from 9 s (2 steps) to 1.9 min (5 steps) on 16 vCPUs (AMD EPYC), summing to 2.3 min.", "Our DFT code, r²SCAN single point with band energies (8 atoms, 686 k-points, bands at 213 k-points, spin-polarised): 35 s on 16 vCPUs (AMD EPYC).", "Our DFT code, r²SCAN single point with density of states (8 atoms, 175 k-points, 1,400-point k-mesh for the density of states, spin-polarised): 24 s on 16 vCPUs (Intel Xeon).", "Our DFT code, r²SCAN+SOC single point with density of states (8 atoms, 175 k-points, 1,400-point k-mesh for the density of states): 6.4 min on 16 vCPUs (Intel Xeon).", "Together these used 4.4 vCPU-hours."]}}